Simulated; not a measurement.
{"formula": "LiHgPS4", "space_group": "I-4", "property": "orbital make-up of the electronic states", "method": {"name": "r²SCAN, with Löwdin's projections of the states", "program": "our DFT code", "known_error": "In our tests on 61 crystals, our DFT code and VASP agreed within 0.05 eV on a centre and 1 point on a share nine times in ten, but another choice of orbitals often changes a share by 10 to 60% of itself, and typically moves a centre by 0.1 eV, or by 0.3 for an early metal's d and 0.7 for a metal's p."}, "notes": ["Our DFT code projects the states on free atoms' orbitals, made orthogonal by Löwdin's method, and our own script averages over energy, so counts and shares are approximate.", "A shell's centre is the mean energy of the middle 80% of its filled states, over all its element's atoms, and its marks are the means around their 10% and 90% points. Its count includes its share of the bonds, so a formally empty shell has one too.", "Energies are from the valence-band top, and states are counted down to −17 eV. A shell may have gaps between its marks, so its centre is a mean and needn't be a level. Weight in a distant band can pull a mark far out, and the centre too.", "The shares of the highest filled and the lowest empty state are means over any states that are degenerate with them. Those within 0.3 eV can differ, since a flatter band nearby can outweigh that state.", "These states are calculated without spin–orbit coupling, which would split Hg 5d.", "The remaining notes are on the crystal's structure and ground state.", "The gap in r²SCAN is typically 20 to 30% too narrow, by our tests."], "caution": "Some of these results are doubtful; see the notes after them.", "values": {"filled_shells": {"Hg 5d": {"electrons_per_atom": 9.9, "centre_eV": -6.13, "lower_mark_eV": -6.7, "upper_mark_eV": -4.4}, "P 3p": {"electrons_per_atom": 2.8, "centre_eV": null, "lower_mark_eV": null, "upper_mark_eV": -4.0}, "S 3p": {"electrons_per_atom": 4.7, "centre_eV": -2.31, "lower_mark_eV": -6.1, "upper_mark_eV": -0.5}}, "shares_within_0.3_eV_of_the_valence_band_top_percent": {"S 3p": 93, "Hg 5d": 5, "the rest": 2}, "shares_within_0.3_eV_of_the_conduction_band_bottom_percent": {"S 3p": 33, "P 3p": 6, "the rest": 61}, "shares_of_the_highest_filled_state_percent": {"S 3p": 94, "Hg 5d": 4, "the rest": 1}, "shares_of_the_lowest_empty_state_percent": {"S 3p": 27, "the rest": 73}}, "structure": {"cell": {"a": 5.952, "c": 9.345}, "sites": [["Li", "2a", 0, 0, 0], ["Hg", "2b", 0, 0, 0.5], ["P", "2c", 0, 0.5, 0.25], ["S", "8g", 0.2012, 0.2807, 0.1396]], "relaxed_in": "r²SCAN", "starting_structure": "a calculated one, made by putting other elements into a structure from the Materials Project or the Crystallography Open Database and relaxing it with the learned potential PET-OMat"}, "ground_state": {"method": "r²SCAN", "program": "our DFT code", "energy_above_hull_meV_per_atom": 0, "magnetic_order": "none"}, "notes_on_the_results": {"notes": ["Part of P 3p lies far down, among the s bands, which pull its lower mark down to −13.0 eV, and can pull its centre too, which comes out at −7.63 eV, so neither is given as a value.", "The rest of the states lies in shells that aren't named, such as most elements' outer s, or in no orbital, as between the atoms. At the conduction-band bottom it is so large that the named shells are a poor description. Most metals' empty p shells aren't projected on, so their neighbours' counts and shares take in part of that weight."]}, "run_times": {"this_property": ["Our DFT code, r²SCAN single point with density of states (7 atoms, 6×6×6 k-mesh, 12×12×12 k-mesh for the density of states): 20 s on 16 vCPUs (Intel Xeon)."]}}